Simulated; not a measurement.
{"formula": "Cs2NaBiCl6", "space_group": "Fm-3m", "property": "the gap and the moments in a hybrid functional", "method": {"name": "a hybrid functional, starting from the crystal as relaxed in r²SCAN+rVV10", "program": "dft", "settings": {"hybrid": "r2SCAN0"}, "run_in": "r²SCAN0", "as_run": ["The DFT code calculated the crystal as relaxed in r²SCAN+rVV10, with no atom moved, in r²SCAN0, which has 25% exact exchange at every range, with the rest of exchange and correlation from r²SCAN."], "in_general": "Bands and any moments are made self-consistent in the hybrid from the ground state's magnetic order, with atoms held and without spin–orbit coupling. The less a crystal screens, the more exact exchange it needs. In our tests against 125 nonmagnetic solids' measured gaps, HSE06 was mostly nearer where PBE0 gave under 5 eV, which averaged 0.5 too wide. PBE0 was nearer above. Beyond 6.5 eV both fell short. The DFT code gives the levels and the moments, and our own scripts find the band edges among them.", "caveats": ["Spin–orbit coupling, which is left out, may narrow this gap. In our tests on 266 insulators with bismuth, pooled over methods from PBE and r²SCAN to hybrids and G₀W₀, it took 0.45 eV off the gap in the median, and up to 1.7."]}, "notes": ["The DFT code calculated the crystal as relaxed in r²SCAN+rVV10, with no atom moved, in r²SCAN0, which has 25% exact exchange at every range, with the rest of exchange and correlation from r²SCAN."], "values": {"band_gap_by_r²SCAN0_in_eV": 5.68}, "structure": {"cell": {"a": 10.767}, "sites": [["Cs", "8c", 0.25, 0.25, 0.25], ["Na", "4a", 0, 0, 0], ["Bi", "4b", 0.5, 0.5, 0.5], ["Cl", "24e", 0.2502, 0, 0]], "relaxed_in": "r²SCAN+rVV10", "starting_structure": "a measured one from the Crystallography Open Database"}, "notes_on_the_results": {"notes": ["Band gap (r²SCAN0): 5.68 eV, indirect, from W to L. The least direct gap is 5.87 eV, at L. Spin–orbit coupling, which is left out, may narrow this gap. In our tests on 266 insulators with bismuth, pooled over methods from PBE and r²SCAN to hybrids and G₀W₀, it took 0.45 eV off the gap in the median, and up to 1.7. r²SCAN+rVV10's own gap is 4.18 eV, and its least direct gap is 4.35 eV."]}, "run_times": {"this_calculation": ["r²SCAN0 single point with band energies (10 atoms, 16 k-points, bands at 2 k-points): 11 s on 16 vCPUs (AMD EPYC)."]}}